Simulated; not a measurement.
{"material": "amorphous Zr₅₁Mo₃₅Ni₁₄", "family": "amorphous metals", "design": {"base": "Zr", "second": "Mo", "second_percent": 35, "third": "Ni", "third_percent": 14, "fourth": null, "fourth_percent": 0}, "nominal_atomic_percent": {"Mo": 35.0, "Ni": 14.0, "Zr": 51.0}, "method": "The learned potential PET-MAD-S 1.6 cooled 6 melts of about 100 atoms (starting temperature 1900 to 2300 K) at 15 to 18 K/ps, with its pressure corrected to DFT's, to 45% of their starting temperature, and then to 300 K in a few ps. r²SCAN then relaxed each glass's atoms and volume at 0 K. So fast a quench leaves more disorder than a real glass has, and the composition may really crystallise or unmix. VASP then calculated the cells in r²SCAN at one k-point, without spin. A cell counts as relaxed if no force is over 0.15 eV/Å. For the moduli, our DFT code relaxed the atoms of each cell further, to a tolerance of 0.01 eV/Å, in r²SCAN at one k-point, at VASP's volume and with spin treated as in VASP. In the cells that gave moduli, atoms moved by up to 0.16 Å, so some of the moduli are of a slightly different structure from the other values'. Our DFT code then relaxed the atoms again under each of six strains, at ±1%. A cell gives no moduli if an atom then moves by over 0.15 Å. The cells that stay elastic may be stiffer than the others. A standard error from two or three cells can be far too small. One k-point is coarse for a metal, so a finer mesh could move the moduli either way. The moduli are Voigt's averages, an upper bound. Neighbours are counted within the mean of their solid-angle shells, and their means are over the atoms. The mean bond length averages each kind of bond's median. The formation energy is from the elements' crystals and molecules, whose runs had their own cutoff and k-meshes, with no correction.", "check_against_measurements": {"summary": "Against measurements on amorphous metals, this method's mean error, and its root-mean-square error in a change, were: density 3% high and 9% (31 cases); Young's modulus 9% low and 17% (58 cases, and 2 with no value). Over amorphous materials of all sorts, they were 1% high and 2% for 50 bond lengths, and 1% high and 13% for 53 coordination numbers. No formation energy or thermal conductivity was compared. Magnetisations were compared almost only for alloys rich in Fe, Co and Ni. The spins start parallel, so a dilute alloy can keep a moment here and really be no ferromagnet, as Co₄₅Y₅₅ did, with 0.12 T. Moduli for which DFT relaxed the atoms under strain, as here, weren't compared with measurements. In those that were, a learned potential proposed how the atoms shift, which relaxes them less fully, and so gives stiffer values. So this record's method is probably further below measured moduli, on average, than that comparison shows.", "properties": {"density": {"bar": "missed, with an error in a change of 9%, against a bar of 5.5% and 80% for predicting no change", "least_change_taken_as_resolved": "10%"}, "Young's modulus": {"bar": "unchecked", "least_change_taken_as_resolved": "22%"}}}, "density_g_per_cm3": {"mean": 7.835, "standard_error": 0.008, "cells": 6}, "youngs_modulus_gpa": {"mean": 74.026, "standard_error": 0.671, "cells": 3}, "mean_coordination": {"mean": 12.553, "standard_error": 0.038, "cells": 6}, "mean_bond_length_angstrom": {"mean": 3.006, "standard_error": 0.001, "cells": 6}, "formation_energy_ev_per_atom": {"mean": 0.051, "standard_error": 0.004, "cells": 6}, "reuss_lower_bound_on_youngs_modulus_gpa": 69.234, "neighbours": {"Mo": {"Mo": {"number": 3.686, "median_distance_angstrom": 2.761}, "Ni": {"number": 1.014, "median_distance_angstrom": 2.726}, "Zr": {"number": 7.176, "median_distance_angstrom": 3.04}}, "Ni": {"Mo": {"number": 2.536, "median_distance_angstrom": 2.726}, "Ni": {"number": 1.0, "median_distance_angstrom": 2.602}, "Zr": {"number": 6.762, "median_distance_angstrom": 2.774}}, "Zr": {"Mo": {"number": 4.925, "median_distance_angstrom": 3.04}, "Ni": {"number": 1.856, "median_distance_angstrom": 2.774}, "Zr": {"number": 6.856, "median_distance_angstrom": 3.245}}}, "notes_on_the_results": {"remarks": ["Cell 1 gave no elastic constants. An atom moved by over 0.15 Å under a strain of 1%, which doesn't count as elastic.", "Cell 4 gave no elastic constants. An atom moved by over 0.15 Å under a strain of 1%, which doesn't count as elastic.", "Cell 6 gave no elastic constants. An atom moved by over 0.15 Å under a strain of 1%, which doesn't count as elastic."]}, "run_times": ["tight r²SCAN relaxation in our DFT code, 6 runs (100 atoms): 47 to 214 s each on 16 vCPUs (AMD EPYC, Intel Xeon).", "r²SCAN relaxations in our DFT code at a strain of each sign, 23 runs (100 atoms): 82 to 228 s each on 16 vCPUs (AMD EPYC, Intel Xeon)."]}